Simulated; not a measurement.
{"material": "Im-3m Li(110) on Cmcm TaB(010)", "family": "joints between two conductors", "design": {"substrate": "TaB", "film": "Li", "fit": 1}, "method": "One abrupt interface between two stoichiometric slabs in vacuum, at 0 K, with the film strained to the substrate. Indices are on the axes of each space group's standard setting. Each crystal was relaxed beforehand in r²SCAN+rVV10 in VASP. The learned potential PET-MAD ranked its faces and endings, and with D3 chose the arrangement, and but for magnetic metals and some other magnets set the film's thinning and inner displacements and each slab's far face, which DFT holds as they are. r²SCAN+rVV10 in our DFT code (PAW, 480 eV, dipole correction) relaxed up to 6 Å on each side of the interface, and the same atoms of each slab alone, for up to three pairs of endings. The values are those of the pair with the highest work of separation less the cost of its two cuts, which is the potential's less what the bare slabs gain in DFT.", "check_against_measurements": {"summary": "The works were compared with published values for 30 pairs. The 6 pairs of solid elements, whose values rest on estimated surface energies, were 0.27 J/m² off (root mean square), but the 24 of a metal on a carbide, nitride or boride, mostly measured as liquid drops and then raised by 28% (the median by which the solid metals' calculated surface energies exceed their liquids' measured surface tensions), were 1.3 J/m² too high on average, and their differences hardly beat predicting none (1.15 against 1.26 J/m²). The work functions of 41 faces, nearly all of elements, were 0.31 eV off, and 0.11 eV too low on average. Works between other compounds, and the distance, are unchecked. About a fifth of the library was added after this comparison: most of its magnets, ordered alloys and semimetals, every crystal of over 24 atoms, and those with Pr, Nd or a noble gas.", "properties": {"work of separation": {"bar": "missed, with an error in a change of 1.18 J/m², against a bar of 0.45 and 1.44 for predicting no change", "least_change_taken_as_resolved": "1.45 J/m²"}, "contact potential": {"bar": "missed, with an error in a change of 0.41 eV, against a bar of 0.30 and 0.82 for predicting no change", "least_change_taken_as_resolved": "0.45 eV"}}}, "warnings": ["Nothing tests how far the two crystals would react in time, or whether this interface could be grown. Other faces, endings or oxygen contents can give very different values."], "caution": "Some of these results are doubtful; see the notes after them.", "substrate": {"formula": "TaB", "space_group": "Cmcm", "lattice_lengths_A": [3.273, 8.664, 3.15], "face": "(010)", "cells_in_the_ending": 1, "outer_planes_before_relaxing": "Ta, B at 0.7 Å, B at 1.8 Å, Ta at 2.5 Å", "on_the_relaxed_bare_face": "each element's outermost atom lies at a depth of 0.0 Å for Ta and 0.7 Å for B", "bare_work_function_eV": 4.41}, "film": {"formula": "Li", "space_group": "Im-3m", "lattice_lengths_A": [3.474, 3.474, 3.474], "face": "(110)", "cells_in_the_ending": 1, "outer_planes_before_relaxing": "Li, Li at 2.5 Å", "note": "The lattice lengths are the unstrained crystal's, and the bare levels the strained film's.", "bare_work_function_eV": 3.28}, "fit": "12 cells of Li(110) on 10 of TaB(010), with [1-11] along [10-1], in 103.1 Å² and 180 atoms; the film is strained by +1.2% and −0.5% in the plane and +0.1% along its normal", "values": {"work_of_separation_J_per_m2": 2.49, "shortest_distance_across_A": 2.33, "contact_potential_eV": -1.13}, "standard_errors": {}, "definitions": {"work_of_separation_J_per_m2": "The energy to part the interface into two relaxed slabs, with the film still strained.", "shortest_distance_across_A": "The shortest distance between an atom of the substrate and one of the film.", "contact_potential_eV": "The film's work function less the substrate's, on the bare faces that join."}, "search": ["the learned potential PET-MAD, with D3's dispersion, relaxed 32 placings of 2 pairs of endings, and has a work of separation of 2.46 J/m² for this one", "TaB ends, before relaxing and in one cell of its face, in Ta, B at 0.7 Å, B at 1.8 Å, Ta at 2.5 Å"], "other_endings": ["in the same DFT with TaB ending in B, Ta at 0.7 Å, Ta at 2.5 Å, which ranks 0.50 J/m² behind: contact potential −1.64 eV and work of separation 1.89 J/m², with a bare work function of 4.92 eV for TaB and Li–B nearest across (its joined cell's furthest atom, of Li, moved 0.97 Å)"], "bonding": "shortest distance across 2.33 Å (Li–B, the film's atom first); contacts within 1.17 times their covalent radii and 0.7 Å of both atoms' shortest: Li–B 9.7 per nm² at 2.33–2.41 Å, Li–Ta 45.6 per nm² at 2.73–3.41 Å", "structure": {"cell_A": [[-6.301, 6.546, 0.0], [-9.451, -6.546, 0.0], [0.0, 0.0, 35.84]], "symbols": "Ta B B Ta Ta B B Ta Ta B B Ta Ta B B Ta Ta B B Ta Ta B B Ta Ta B B Ta Ta B B Ta Ta B B Ta Ta B B Ta Ta B B Ta Ta B B Ta Ta B B Ta Ta B B Ta Ta B B Ta Ta B B Ta Ta B B Ta Ta B B Ta Ta B B Ta Ta B B Ta Ta B B Ta Ta B B Ta Ta B B Ta Ta B B Ta Ta B B Ta Ta B B Ta Ta B B Ta Ta B B Ta Ta B B Ta Ta B B Ta Li Li Li Li Li Li Li Li Li Li Li Li Li Li Li Li Li Li Li Li Li Li Li Li Li Li Li Li Li Li Li Li Li Li Li Li Li Li Li Li Li Li Li Li Li Li Li Li Li Li Li Li Li Li Li Li Li Li Li Li", "substrate_atoms": 120, "positions_from_the_learned_potential_A": [[-11.82, -0.0, 6.8], [-10.24, 1.63, 7.56], [-11.81, 1.63, 8.54], [-10.24, 3.27, 9.3], [-11.81, 1.64, 11.1], [-10.24, 3.27, 11.83], [-11.81, -0.0, 12.88], [-10.24, 1.64, 13.61], [-11.81, 0.0, 15.43], [-10.24, 1.63, 16.18], [-11.82, 1.63, 17.19], [-10.25, 3.28, 17.92], [-8.67, -3.27, 6.8], [-7.09, -1.64, 7.56], [-8.66, -1.64, 8.54], [-7.09, -0.0, 9.3], [-8.66, -1.64, 11.1], [-7.09, -0.0, 11.83], [-8.66, -3.27, 12.88], [-7.09, -1.64, 13.6], [-8.66, -3.27, 15.43], [-7.09, -1.63, 16.16], [-8.66, -1.63, 17.19], [-7.08, 0.0, 17.93], [-8.67, -0.0, 6.8], [-7.09, 1.63, 7.56], [-8.66, 1.63, 8.54], [-7.09, 3.27, 9.3], [-8.66, 1.64, 11.1], [-7.09, 3.27, 11.83], [-8.66, 0.0, 12.88], [-7.09, 1.64, 13.6], [-8.66, 0.0, 15.43], [-7.09, 1.63, 16.16], [-8.67, 1.64, 17.19], [-7.09, 3.29, 17.9], [-8.67, 3.27, 6.8], [-7.09, 4.91, 7.56], [-8.66, 4.91, 8.54], [-0.79, -0.0, 9.3], [-2.36, -1.64, 11.1], [-0.79, -0.0, 11.83], [-8.66, 3.27, 12.88], [-7.09, 4.91, 13.6], [-8.67, 3.27, 15.42], [-7.09, 4.91, 16.15], [-2.36, -1.64, 17.17], [-0.79, -0.01, 17.91], [-5.52, -3.27, 6.8], [-3.94, -1.64, 7.56], [-5.51, -1.64, 8.54], [-3.94, -0.0, 9.3], [-5.51, -1.64, 11.1], [-3.94, -0.0, 11.83], [-5.51, -3.27, 12.88], [-3.94, -1.64, 13.6], [-5.51, -3.28, 15.43], [-3.94, -1.64, 16.15], [-5.51, -1.63, 17.18], [-3.93, 0.01, 17.87], [-5.52, -0.0, 6.8], [-3.94, 1.63, 7.56], [-5.51, 1.63, 8.54], [-3.94, 3.27, 9.3], [-5.51, 1.64, 11.1], [-3.94, 3.27, 11.83], [-5.51, 0.0, 12.88], [-3.94, 1.64, 13.6], [-5.51, 0.0, 15.42], [-3.94, 1.64, 16.14], [-5.52, 1.64, 17.17], [-3.93, 3.27, 17.9], [-5.52, 3.27, 6.8], [-13.39, -1.64, 7.56], [-5.51, 4.91, 8.54], [-13.39, -0.0, 9.3], [-5.51, 4.91, 11.1], [-13.39, -0.0, 11.83], [-5.51, 3.27, 12.88], [-13.39, -1.63, 13.6], [-5.51, 3.27, 15.42], [-13.39, -1.63, 16.16], [-5.51, 4.91, 17.17], [-13.39, -0.01, 17.92], [-2.37, -0.0, 6.8], [-10.24, -4.91, 7.56], [-2.36, 1.63, 8.54], [-10.24, -3.27, 9.3], [-2.36, 1.64, 11.1], [-10.24, -3.27, 11.83], [-2.36, -0.0, 12.88], [-10.24, -4.91, 13.6], [-2.36, 0.0, 15.42], [-10.24, -4.91, 16.16], [-2.35, 1.64, 17.17], [-10.23, -3.27, 17.89], [-11.82, -3.27, 6.8], [-10.24, -1.64, 7.56], [-11.81, -1.64, 8.54], [-10.24, -0.0, 9.3], [-11.81, -1.64, 11.1], [-10.24, 0.0, 11.83], [-11.81, -3.27, 12.88], [-10.24, -1.64, 13.61], [-11.81, -3.27, 15.42], [-10.24, -1.62, 16.17], [-11.81, -1.63, 17.18], [-10.24, 0.0, 17.96], [-14.97, -0.0, 6.8], [-13.39, 1.63, 7.56], [-8.66, -4.91, 8.54], [-7.09, -3.27, 9.3], [-8.66, -4.91, 11.1], [-7.09, -3.27, 11.83], [-14.96, 0.0, 12.88], [-13.39, 1.64, 13.61], [-14.96, 0.0, 15.42], [-13.39, 1.63, 16.17], [-8.66, -4.91, 17.19], [-7.08, -3.27, 17.91], [-11.84, -2.62, 29.04], [-4.09, 3.64, 26.67], [-11.84, -2.62, 24.25], [-4.01, 3.42, 21.46], [-2.29, 1.7, 19.64], [-13.94, -0.44, 29.04], [-6.19, 5.82, 26.67], [-13.94, -0.44, 24.25], [-6.74, 6.22, 21.34], [-5.49, 4.85, 19.63], [-9.74, -4.8, 29.04], [-1.99, 1.46, 26.67], [-9.74, -4.8, 24.25], [-2.08, 1.47, 22.28], [-8.69, -4.9, 19.64], [-5.8, 3.38, 29.04], [-7.51, 3.1, 26.67], [-5.8, 3.38, 24.25], [-7.24, 3.23, 21.53], [-5.57, 1.74, 19.63], [-1.6, -0.98, 29.04], [-3.31, -1.27, 26.67], [-1.6, -0.98, 24.25], [-3.2, -1.49, 22.37], [-8.64, 4.86, 19.66], [-3.7, 1.2, 29.04], [-5.41, 0.91, 26.67], [-3.7, 1.2, 24.25], [-5.39, 1.1, 22.42], [-3.96, 0.1, 20.72], [-7.12, 0.66, 29.04], [-8.82, 0.37, 26.67], [-7.12, 0.65, 24.25], [-10.23, -0.02, 21.37], [-7.46, 0.1, 21.22], [-9.22, 2.84, 29.04], [-10.92, 2.55, 26.67], [-9.22, 2.84, 24.25], [-10.43, 2.8, 21.41], [-8.67, 1.71, 19.63], [-5.02, -1.53, 29.04], [-6.72, -1.81, 26.67], [-5.02, -1.53, 24.25], [-6.62, -2.39, 21.77], [-5.49, -1.64, 19.63], [-10.53, 0.11, 29.04], [-12.23, -0.18, 26.67], [-10.53, 0.11, 24.25], [-13.08, -0.21, 21.36], [-11.8, -1.7, 19.62], [-6.33, -4.25, 29.04], [-8.03, -4.54, 26.67], [-6.33, -4.25, 24.25], [-8.08, -4.54, 22.08], [-11.93, 1.66, 19.68], [-8.43, -2.07, 29.04], [-10.13, -2.36, 26.67], [-8.43, -2.07, 24.25], [-10.19, -2.85, 21.48], [-8.63, -1.71, 19.66]], "relaxed_positions_A": [[-11.82, -0.0, 6.8], [-10.24, 1.63, 7.56], [-11.81, 1.63, 8.54], [-10.24, 3.27, 9.3], [-11.81, 1.64, 11.1], [-10.24, 3.27, 11.83], [-11.81, 0.0, 12.88], [-10.24, 1.63, 13.61], [-11.81, 0.0, 15.46], [-10.24, 1.63, 16.23], [-11.82, 1.63, 17.24], [-10.24, 3.29, 17.96], [-8.67, -3.27, 6.8], [-7.09, -1.64, 7.56], [-8.66, -1.64, 8.54], [-7.09, -0.0, 9.3], [-8.66, -1.64, 11.1], [-7.09, 0.0, 11.83], [-8.66, -3.27, 12.88], [-7.09, -1.64, 13.61], [-8.66, -3.27, 15.45], [-7.09, -1.63, 16.22], [-8.66, -1.63, 17.23], [-7.08, 0.01, 17.97], [-8.67, -0.0, 6.8], [-7.09, 1.63, 7.56], [-8.66, 1.63, 8.54], [-7.09, 3.27, 9.3], [-8.66, 1.64, 11.1], [-7.09, 3.27, 11.83], [-8.66, 0.0, 12.88], [-7.09, 1.64, 13.61], [-8.67, 0.0, 15.45], [-7.09, 1.63, 16.21], [-8.67, 1.64, 17.22], [-7.09, 3.28, 17.93], [-8.67, 3.27, 6.8], [-7.09, 4.91, 7.56], [-8.66, 4.91, 8.54], [-0.79, -0.0, 9.3], [-2.36, -1.64, 11.1], [-0.79, 0.0, 11.83], [-8.66, 3.27, 12.88], [-7.09, 4.91, 13.61], [-8.67, 3.27, 15.44], [-7.09, 4.91, 16.2], [-2.37, -1.64, 17.21], [-0.8, -0.02, 17.96], [-5.52, -3.27, 6.8], [-3.94, -1.64, 7.56], [-5.51, -1.64, 8.54], [-3.94, -0.0, 9.3], [-5.51, -1.64, 11.1], [-3.94, 0.0, 11.83], [-5.51, -3.27, 12.88], [-3.94, -1.64, 13.61], [-5.52, -3.28, 15.45], [-3.94, -1.64, 16.2], [-5.52, -1.63, 17.21], [-3.93, 0.01, 17.91], [-5.52, -0.0, 6.8], [-3.94, 1.63, 7.56], [-5.51, 1.63, 8.54], [-3.94, 3.27, 9.3], [-5.51, 1.64, 11.1], [-3.94, 3.27, 11.83], [-5.51, 0.0, 12.88], [-3.94, 1.64, 13.6], [-5.52, -0.0, 15.44], [-3.94, 1.64, 16.19], [-5.51, 1.64, 17.2], [-3.93, 3.26, 17.95], [-5.52, 3.27, 6.8], [-13.39, -1.64, 7.56], [-5.51, 4.91, 8.54], [-13.39, -0.0, 9.3], [-5.51, 4.91, 11.1], [-13.39, 0.0, 11.83], [-5.51, 3.27, 12.88], [-13.39, -1.63, 13.61], [-5.51, 3.27, 15.44], [-13.39, -1.64, 16.21], [-5.51, 4.9, 17.21], [-13.4, -0.02, 17.96], [-2.37, -0.0, 6.8], [-10.24, -4.91, 7.56], [-2.36, 1.63, 8.54], [-10.24, -3.27, 9.3], [-2.36, 1.64, 11.1], [-10.24, -3.27, 11.83], [-2.36, 0.0, 12.88], [-10.24, -4.91, 13.61], [-2.36, -0.0, 15.43], [-10.24, -4.92, 16.21], [-2.36, 1.64, 17.2], [-10.24, -3.27, 17.94], [-11.82, -3.27, 6.8], [-10.24, -1.64, 7.56], [-11.81, -1.64, 8.54], [-10.24, -0.0, 9.3], [-11.81, -1.64, 11.1], [-10.24, 0.0, 11.83], [-11.81, -3.27, 12.88], [-10.24, -1.63, 13.61], [-11.81, -3.27, 15.44], [-10.24, -1.63, 16.23], [-11.81, -1.64, 17.23], [-10.23, 0.0, 18.0], [-14.97, -0.0, 6.8], [-13.39, 1.63, 7.56], [-8.66, -4.91, 8.54], [-7.09, -3.27, 9.3], [-8.66, -4.91, 11.1], [-7.09, -3.27, 11.83], [-14.96, 0.0, 12.88], [-13.39, 1.63, 13.61], [-14.97, -0.0, 15.44], [-13.39, 1.63, 16.22], [-8.67, -4.92, 17.22], [-7.1, -3.28, 17.95], [-11.76, -2.61, 28.99], [-4.01, 3.65, 26.63], [-11.76, -2.61, 24.21], [-3.99, 3.42, 21.33], [-2.32, 1.69, 19.6], [-13.86, -0.43, 28.99], [-6.11, 5.83, 26.63], [-13.86, -0.43, 24.21], [-6.66, 6.21, 21.33], [-5.5, 4.85, 19.57], [-9.66, -4.79, 28.99], [-1.91, 1.46, 26.63], [-9.66, -4.8, 24.21], [-2.05, 1.44, 22.14], [-8.71, -4.92, 19.59], [-5.72, 3.39, 28.99], [-7.43, 3.1, 26.63], [-5.72, 3.39, 24.21], [-7.21, 3.22, 21.4], [-5.56, 1.71, 19.58], [-1.52, -0.98, 28.99], [-3.23, -1.26, 26.63], [-1.52, -0.98, 24.21], [-3.1, -1.49, 22.27], [-8.64, 4.86, 19.61], [-3.62, 1.21, 28.99], [-5.33, 0.92, 26.63], [-3.62, 1.2, 24.21], [-5.35, 1.12, 22.33], [-4.01, 0.02, 20.66], [-7.04, 0.66, 28.99], [-8.74, 0.37, 26.63], [-7.04, 0.66, 24.21], [-10.25, -0.01, 21.18], [-7.49, 0.14, 21.11], [-9.14, 2.84, 28.99], [-10.84, 2.55, 26.63], [-9.14, 2.84, 24.21], [-10.43, 2.82, 21.32], [-8.67, 1.72, 19.56], [-4.94, -1.52, 28.99], [-6.64, -1.81, 26.63], [-4.94, -1.52, 24.21], [-6.46, -2.19, 21.86], [-5.52, -1.66, 19.58], [-10.45, 0.11, 28.99], [-12.15, -0.17, 26.63], [-10.45, 0.11, 24.21], [-13.08, -0.24, 21.29], [-11.81, -1.7, 19.55], [-6.25, -4.25, 28.99], [-7.95, -4.54, 26.63], [-6.25, -4.25, 24.21], [-7.94, -4.42, 21.92], [-11.92, 1.66, 19.63], [-8.35, -2.07, 28.99], [-10.05, -2.35, 26.63], [-8.35, -2.07, 24.21], [-10.18, -2.83, 21.41], [-8.62, -1.72, 19.61]], "largest_force_eV_per_A": 0.048}, "notes_on_the_results": {"warnings": ["The joined cell has rearranged, moving an atom of Li in Li by 2.3 Å, and another search could end elsewhere."]}, "run_times": ["structure search with the learned potential PET-MAD and D3 (180 atoms): 301 s on 16 vCPUs (AMD EPYC).", "r²SCAN+rVV10 relaxation of a slab in our DFT code, 4 runs (120 to 180 atoms): 131 to 337 s each on 16 vCPUs (Intel Xeon).", "r²SCAN+rVV10 single point of a slab in our DFT code, 5 runs (60 to 180 atoms): 22 to 670 s each on 16 vCPUs (Intel Xeon).", "r²SCAN+rVV10 relaxation of a slab in our DFT code (60 atoms): 35 s on 16 vCPUs (Intel Xeon)."]}